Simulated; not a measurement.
{"formula": "KCuNpCl6", "space_group": "P-31c", "property": "electric field gradients and quadrupole couplings", "method": {"name": "r²SCAN+U+rVV10 (U = 3 eV on Cu)", "program": "dft", "known_error": "In our tests on 74 crystals, none a known magnet or with a U, 83 quadrupole couplings lay typically 10% from the measured ones, but small ones can be far off, and in four salts with nearly degenerate d orbitals Fe's Mössbauer splittings were mostly 1.6 to 3 times too large."}, "notes": ["The gradients are for atoms at rest. Vzz is the tensor's principal value of largest size. A coupling is the size of eQVzz/h, for the isotope's tabulated quadrupole moment Q (Stone, IAEA, INDC(NDS)-0833, 2021).", "Spin–orbit coupling is left out, which can move the gradients at and beside Np. In our tests it moved some heavy elements' by next to nothing, and Bi's in Bi₂Se₃ by over half.", "The gradients are those of the magnetic state, whose order, uneven filling of the orbitals or slight distortion can give a site a gradient or an asymmetry that the structure's symmetry forbids. Where it makes a site's atoms differ, the largest is given. An NQR line leaves out the hyperfine field of that order, which would split it.", "The remaining notes are on the crystal's structure and ground state.", "A partly filled 5f shell has several states in r²SCAN, and a calculation can end in one that is up to 0.1 eV per atom above the lowest, with another gap and another ranking of the magnetic orders.", "The ground state's moments on neptunium are the spins alone, without the orbital moments that spin–orbit coupling brings. The real moments on neptunium, and their order, may be quite different, or they may vanish.", "r²SCAN puts the filled 5f levels of neptunium too high and the empty ones too low, so the real gap may be much wider than r²SCAN's, as it was by 1.5 to 2 eV in our tests of three dioxides.", "r²SCAN+U+rVV10 can choose the wrong magnetic order, or give one to a crystal that really has none."], "caution": "The crystal's structure or ground state is in some doubt; see the notes after the results.", "values": {"sites": {"K": {"Vzz_1e21_V_per_m2": -0.93, "asymmetry": 0.0, "isotope": "39K", "quadrupole_coupling_size_MHz": 1.36, "highest_NQR_line_MHz": 0.681}, "Cu": {"Vzz_1e21_V_per_m2": 0.37, "asymmetry": 0.0, "Vzz_axis": "along c", "isotope": "63Cu", "quadrupole_coupling_size_MHz": 1.98, "highest_NQR_line_MHz": 0.989}, "Np": {"Vzz_1e21_V_per_m2": null}, "Cl": {"Vzz_1e21_V_per_m2": -4.94, "asymmetry": 0.3, "isotope": "35Cl", "quadrupole_coupling_size_MHz": 9.77, "highest_NQR_line_MHz": 4.96}}}, "structure": {"cell": {"a": 6.533, "c": 13.903}, "sites": [["K", "2b", 0, 0, 0], ["Cu", "2c", "1/3", "2/3", 0.25], ["Np", "2d", "2/3", "1/3", 0.25], ["Cl", "12i", 0.0086, 0.3634, 0.1421]], "relaxed_in": "r²SCAN+U+rVV10 (U = 3 eV on Cu)", "starting_structure": "a calculated one from the Alexandria database"}, "ground_state": {"method": "r²SCAN+U+rVV10", "program": "dft", "energy_above_hull_meV_per_atom": 36, "magnetic_order": "ferromagnetic", "kind_of_order_is_decided_in_this_method": false}, "notes_on_the_results": {"notes": ["In 10²¹ V/m², Vzz comes out as −2.0 (asymmetry 0.00) at Np. That isn't given as a value, since the f shell may be partly filled, and this calculation can't be relied on for which of its orbitals are filled.", "By Löwdin's projections, Cu's d orbitals hold 9.91 electrons, and dxy + dx²−y² − (dxz + dyz)/2 − dz² is +0.02, with z along the axis of Vzz. These counts move charge from anions to cations, so they compare only between sites with like neighbours, and to about 0.03 electron. A positive imbalance makes Vzz more positive, but uneven p orbitals, which aren't counted, often outweigh it.", "The remaining notes are on the crystal's structure and ground state.", "The magnetic order is undecided, since the lowest states are too close to rank with confidence."]}, "run_times": {"this_property": ["r²SCAN+U+rVV10 single point with electric field gradients (18 atoms, 108 k-points, spin-polarised): 87 s on 16 vCPUs (Intel Xeon).", "r²SCAN+U+rVV10 single point (18 atoms, 108 k-points, spin-polarised): 66 s on 16 vCPUs (Intel Xeon).", "Together these used 41 vCPU-minutes."]}}